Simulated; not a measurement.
{"formula": "CaBi4Ti4O15", "space_group": "Cmc2_1", "property": "relaxed structure and formation energy", "method": {"name": "r²SCAN", "program": "dft", "known_error": "On oxides and halides in our tests, it missed measured formation enthalpies by 0.07 eV per atom and volumes by 1% on average. Its competing phases and elements may have used any of our builds. Put on one zero, their energies agreed within 0.13 meV per atom in nine of ten, but about one magnetic run in fifty ended in another state."}, "notes": ["A learned potential took the relaxation's first steps, and DFT finished it. No distortion of lower symmetry was looked for, except any that an order of spins or orbitals brings, so the crystal may be unstable against one.", "The values with spin–orbit coupling rest on a further run, with no atom moved. All the others leave it out. In our tests on four compounds of Pb, formation energies lay 0.12 eV per atom below measured enthalpies on average without the coupling, and 0.03 below with it.", "The hull is built from a list of measured and predicted phases of these elements, in the same method. Most of those were relaxed by a learned potential and then loosely by DFT, which in a few left the potential's cell as it was.", "In our tests the cohesive energies of 22 transition metals missed by 0.4 eV per atom on average, and a compound carries its elements' errors in proportion.", "Without spin–orbit coupling, which lowers free atoms of Tl, Pb, Bi and Po, the cohesive energy is too high.", "A label such as Bi1 counts that element's sites, in the structure's order.", "Our list of phases has no other structure of this formula, so none was compared.", "With spin–orbit coupling a gap in r²SCAN is usually too narrow, so it needn't be nearer the real one than the gap without."], "caution": "Some of these results are doubtful; see the notes after them.", "structure": {"cell": {"a": 40.844, "b": 5.415, "c": 5.464}, "sites": [["Ca", "4a", 0, 0.2398, -0.0003], ["Bi", "8b", 0.1012, 0.2452, 0.0219], ["Bi", "8b", 0.2188, 0.2723, 0.0447], ["Ti", "8b", 0.046, 0.2549, 0.4756], ["Ti", "8b", 0.1511, 0.2508, 0.4742], ["O", "4a", 0, 0.3292, 0.4262], ["O", "8b", 0.0385, 0.0395, 0.7285], ["O", "8b", 0.0528, 0.4534, 0.1484], ["O", "8b", 0.0934, 0.1864, 0.4277], ["O", "8b", 0.1369, 0.4862, 0.7195], ["O", "8b", 0.1467, 0.0318, 0.1765], ["O", "8b", 0.1936, 0.3063, 0.4648], ["O", "8b", 0.2501, 0.4895, 0.7676]], "relaxed_in": "r²SCAN", "before_relaxation": {"source": "a guess, made by putting other elements into another crystal's structure, and relaxing or resizing it with learned potentials", "space_group": "Cmc2_1", "cell": {"a": 40.796, "b": 5.433, "c": 5.482}, "sites": [["Ca", "4a", 0, 0.2407, 0], ["Bi", "8b", 0.101, 0.2446, 0.0212], ["Bi", "8b", 0.2186, 0.2743, 0.0454], ["Ti", "8b", 0.046, 0.2549, 0.4775], ["Ti", "8b", 0.1505, 0.2508, 0.4758], ["O", "4a", 0, 0.3296, 0.4266], ["O", "8b", 0.0383, 0.0386, 0.7276], ["O", "8b", 0.0528, 0.4553, 0.1502], ["O", "8b", 0.0933, 0.1863, 0.4273], ["O", "8b", 0.1362, 0.4879, 0.719], ["O", "8b", 0.1463, 0.0284, 0.1806], ["O", "8b", 0.193, 0.309, 0.4638], ["O", "8b", 0.2497, 0.487, 0.7667]]}}, "values": {"formation_energy_eV_per_atom": -2.535, "energy_above_hull_meV_per_atom": 0, "cohesive_energy_eV_per_atom": 5.56, "band_gap_eV": 2.89, "gap_is_direct": false, "least_direct_gap_eV": 2.93, "density_g_per_cm3": 7.19, "volume_Å3_per_atom": 12.59, "magnetic_order": "none", "formation_energy_with_spin_orbit_eV_per_atom": -2.454, "band_gap_with_spin_orbit_eV": 2.74, "least_direct_gap_with_spin_orbit_eV": 2.8, "dimensions_of_bonding": 3, "is_polar": true, "nearest_neighbours_Å": {"Ti–O": 1.76, "Bi–O": 2.19, "Ca–O": 2.37}, "neighbours": {"Ca": "8 O at 2.37 to 2.58 Å [2 more O at 3.11 to 3.17 Å]", "Bi1 and Bi2": "6 O at 2.19 to 2.56 Å [more O from 3.04 Å]", "Ti1": "6 O at 1.83 to 2.11 Å [TiO₆ octahedron, uneven bonds, angles 82 to 101°]", "Ti2": "6 O (5 at 1.76 to 2.07 and 1 at 2.39 Å) [TiO₆ octahedron, uneven bonds, angles 75 to 104°]", "O1": "2 Ti at 1.94 Å (151° apart) and 2 Ca at 2.37 and 2.38 Å", "O2": "2 Ti at 1.83 and 2.11 Å (160° apart) and 2 Ca at 2.42 and 2.51 Å", "O3": "2 Ti at 1.86 and 2.10 Å (148° apart), 1 Bi at 2.38 Å and 1 Ca at 2.58 Å", "O4": "2 Ti at 1.99 and 2.39 Å and 2 Bi at 2.26 and 2.41 Å", "O5": "2 Ti at 1.94 and 2.07 Å (146° apart) and 2 Bi at 2.33 and 2.56 Å", "O6": "2 Ti at 1.90 and 2.02 Å (159° apart) and 1 Bi at 2.35 Å", "O7": "1 Ti at 1.76 Å and 2 Bi at 2.52 and 2.54 Å", "O8": "4 Bi at 2.19 to 2.50 Å"}, "shortest_distances_of_other_pairs_Å": {"Bi–Ti": 3.2, "Ca–Ti": 3.21, "Bi–Bi": 3.68, "Ti–Ti": 3.76, "Ca–Ca": 3.77}, "lowest_mixture_of_other_formulas": [{"formula": "Ca2Bi4Ti5O18", "space_group": "Aea2", "share_of_atoms": 0.604, "formation_energy_eV_per_atom": -2.689, "structure_is_from": "the Materials Project"}, {"formula": "Bi4Ti3O12", "space_group": "Aea2", "share_of_atoms": 0.396, "formation_energy_eV_per_atom": -2.29, "structure_is_from": "the Materials Project"}], "energy_above_that_mixture_meV_per_atom": -3}, "measured": ["Measured: band gap 3.36 eV."], "notes_on_the_results": {"notes": ["Through its 8 O, Ca shares faces with 2 Ti, edges with 2 Ca and 4 Ti, and corners with 2 Ca, 2 Bi and 2 Ti. Through its 6 O, Bi1 shares a face with 1 Ti, edges with 3 Ti, and corners with 1 Ca, 4 Bi (Bi–O–Bi 105 to 109°) and 3 Ti. Through its 6 O, Bi2 shares edges with 6 Bi, and corners with 2 Bi (Bi–O–Bi 115°) and 2 Ti. Through its 6 O, Ti1 shares a face with 1 Ca, edges with 2 Ca and 1 Bi, and corners with 1 Ca, 2 Bi and 6 Ti (Ti–O–Ti 148 to 160°). Through its 6 O, Ti2 shares a face with 1 Bi, edges with 2 Bi, and corners with 3 Bi and 5 Ti (Ti–O–Ti 146 to 159°).", "The formation energy is relative to fcc Ca, rhombohedral Bi, ω-Ti (lower in r²SCAN than its usual form) and O₂ molecules.", "The relaxed crystal is itself among the listed phases, one built by analogy with a form of SrBi₄Ti₄O₁₅.", "No moments survive from a start with parallel spins.", "The band gap is indirect, from a point near k = (0.83, 0.23, 0.03) to Γ. The least direct gap lies at the zone-boundary point k = (1, 0, 0). Here k is in the reciprocal axes of the conventional cell.", "Its band edges weren't searched for again with spin–orbit coupling, so its gap with that may be too wide.", "Without spin–orbit coupling, a wide gap in r²SCAN of an oxide of Bi is typically within about 10% of the measured edge of absorption."]}, "run_times": {"relaxation_and_ground_state": ["The learned potential PET-MAD, first guess at the structure, which DFT may not use (48 atoms): 20 s on 4 vCPUs (AMD EPYC).", "r²SCAN single point, 2 runs (48 atoms): 28 s (25 k-points, spin-polarised) and 39 s (100 k-points) on 16 vCPUs (AMD EPYC).", "r²SCAN single point (48 atoms, 20 k-points): 43 s on 4 vCPUs (AMD EPYC).", "r²SCAN relaxation (48 atoms, 25 k-points, 8 steps): 29 s on 16 vCPUs (AMD EPYC).", "r²SCAN single point with band energies, 2 runs (48 atoms, 25 k-points): 26 s (bands at 22 k-points) and 50 s (bands at 43 k-points) on 16 vCPUs (AMD EPYC).", "r²SCAN+SOC single point with band energies (48 atoms, 20 k-points, bands at 12 k-points): 89 s on 16 vCPUs (AMD EPYC).", "Together these used 74 vCPU-minutes."]}}